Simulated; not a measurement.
{"material": "amorphous Al₂O₃ on Si", "family": "amorphous oxides melted in DFT on cubic channels", "design": {"channel": "Si", "host": "Al", "guest": null, "share": 0.2, "nitrogen": 0}, "what": "one periodic stack of amorphous Al₂O₃ and Si(001), with two interfaces", "formula": "Al54O97Si88", "method": "A stack is periodic, with two abrupt interfaces on Si(001), and has no native oxide, interlayer, hydrogen or fixed charge. The insulator has just enough extra anions to take the electrons of the faces' cut bonds. The insulator was first melted and quenched between the faces by the learned potential PET-MAD. It was melted again by Langevin dynamics in r²SCAN (420 eV, Γ point, steps of 3 fs, every mass set to 25 u), for 3.6 ps at 4500 K, and cooled over 8.1 ps. The channel was held as the potential had left it, and its outer three planes were freed below 1100 K. Then r²SCAN relaxed it for up to about eight steps at one k-point, with the channel's inner planes held, and lined up the two sides by the potentials at their atoms. The insulator's edges are medians over 6 cells of the glass alone, which PET-MAD quenched and r²SCAN relaxed. They are from PBE0 with 1/ε∞ of exact exchange, in one snapshot of PET-MAD's zero-point and 300 K vibrations. The channel's edges are HSE06's at r²SCAN's lattice, with the valence edge raised as spin–orbit coupling raises r²SCAN's. The code is our DFT code, but for the channel's lattice and spin–orbit shift and the glass's ε∞, which are VASP's.", "check_against_measurements": {"summary": "This method failed its check, on eight pairs whose measured values were already known, all by internal photoemission in one group. The insulator's conduction edge over the channel's valence edge was 0.46 eV off about its mean miss (root mean square), where 0.35 was asked. The same stacks gave about 0.6 without the DFT melt, and one value for every pair would give 0.22. The edge lay 0.4 eV too low on silicon, on average, with ZrO₂'s 0.9 eV too low, and 0.4 eV too high on Ge and GaAs. Barriers for holes weren't scored. The channel's gap, which the barrier for electrons subtracts, is unchecked, as are the density, the permittivity and the bonds.", "properties": {}}, "caveats": ["The channel's faces keep much of the shape that the potential gave them. In trials, about three quarters of silicon's bonds to the insulator outlasted the DFT melt, and a third of Ge's and GaAs's. A silica-rich glass may melt only in part, as half or more of a silica layer's bonds outlasted it too.", "A stack has a gap if r²SCAN gives it over 0.3 eV at its one k-point. The others are averaged in, and the mean is unsound if they are the majority.", "By our own rule, a cell is partly crystallised if its cations' strongest Bragg peak is over half a perfect crystal's. Glassy ones have 0.15 to 0.4 of it, and some lie between.", "The hybrid's gaps of these glasses can miss those of real films by about 2 eV either way. Silica's is 9.9 eV against a measured 8.9 (Afanas'ev and Stesmans, 2000)."], "against_photoemission": "In this design's mean, the insulator's conduction edge over the channel's valence edge is 0.46 eV below the median of 4 series of measurements (whose values span 0.6 eV), and the barrier for holes is 1.09 eV above the median of 6 series of measurements (whose values span 1.0 eV). Without the DFT melt, the insulator's conduction edge over the channel's valence edge is 1.12 eV below the median of 4 series of measurements (whose values span 0.6 eV), and the barrier for holes is 1.76 eV above the median of 6 series of measurements (whose values span 1.0 eV).", "this_stack": {"electron_barrier_ev": 1.649, "hole_barrier_ev": null, "r2scan_gap_at_one_k_point_ev": 1.108}, "mean_of_all_stacks": {"electron_barrier_ev": 1.792, "hole_barrier_ev": null, "percent_with_a_gap": 70.0}, "partly_crystallised": false, "strongest_bragg_peak_of_the_cations": 0.19, "mean_atom_of_the_channel_faces": {"bonds_to_insulator_anions": 2.0, "bonds_to_insulator_cations": 0.062, "bonds_along_the_face": 0.0, "share_with_under_four_bonds": 0.0}, "largest_force_left_ev_angstrom": 0.077, "without_the_dft_melt": {"electron_barrier_ev": null, "hole_barrier_ev": null, "why_null": "On silicon, melts by this potential put the conduction edges of Al₂O₃, AlN and ZrO₂ 0.9 to 1.7 eV below those from internal photoemission, so such melts' barriers are left null where the cations are mostly Al or mostly Zr."}, "share_of_face_bonds_that_outlasted_the_dft_melt": 0.78, "share_of_insulator_bonds_that_outlasted_it": 0.12, "oxygen_oxygen_bonds": 0, "structure_from_learned_potential": {"lattice_angstrom": [[10.88, 0.0, 0.0], [0.0, 10.88, 0.0], [0.0, 0.0, 32.276]], "sites_fractional": [["Si", 0.0188, 0.0185, 0.4235], ["Si", 0.2259, 0.224, 0.4232], ["Si", 0.9759, 0.4619, 0.4217], ["Si", 0.2624, 0.7698, 0.422], ["Si", 0.473, 0.972, 0.4268], ["Si", 0.7638, 0.2655, 0.4178], ["Si", 0.5206, 0.5166, 0.4231], ["Si", 0.7246, 0.7256, 0.4229], ["Si", 0.1243, 0.3668, 0.3795], ["Si", 0.3734, 0.1188, 0.3824], ["Si", 0.1247, 0.8784, 0.3797], ["Si", 0.3734, 0.6238, 0.3817], ["Si", 0.6227, 0.377, 0.3783], ["Si", 0.8763, 0.1214, 0.3792], ["Si", 0.6187, 0.8716, 0.3817], ["Si", 0.8757, 0.6218, 0.3827], ["Si", 0.9981, 0.247, 0.3364], ["Si", 0.2503, 0.0005, 0.3372], ["Si", 0.9992, 0.7487, 0.3391], ["Si", 0.2488, 0.499, 0.3388], ["Si", 0.4966, 0.2469, 0.3387], ["Si", 0.7467, 0.9965, 0.3387], ["Si", 0.4973, 0.7479, 0.3378], ["Si", 0.7511, 0.5012, 0.3373], ["Si", 0.125, 0.125, 0.2949], ["Si", 0.375, 0.375, 0.2949], ["Si", 0.125, 0.625, 0.2949], ["Si", 0.375, 0.875, 0.2949], ["Si", 0.625, 0.125, 0.2949], ["Si", 0.875, 0.375, 0.2949], ["Si", 0.625, 0.625, 0.2949], ["Si", 0.875, 0.875, 0.2949], ["Si", 0.0, 0.0, 0.2528], ["Si", 0.25, 0.25, 0.2528], ["Si", 0.0, 0.5, 0.2528], ["Si", 0.25, 0.75, 0.2528], ["Si", 0.5, 0.0, 0.2528], ["Si", 0.75, 0.25, 0.2528], ["Si", 0.5, 0.5, 0.2528], ["Si", 0.75, 0.75, 0.2528], ["Si", 0.125, 0.375, 0.2107], ["Si", 0.375, 0.125, 0.2107], ["Si", 0.125, 0.875, 0.2107], ["Si", 0.375, 0.625, 0.2107], ["Si", 0.625, 0.375, 0.2107], ["Si", 0.875, 0.125, 0.2107], ["Si", 0.625, 0.875, 0.2107], ["Si", 0.875, 0.625, 0.2107], ["Si", 0.0, 0.25, 0.1685], ["Si", 0.25, 0.0, 0.1685], ["Si", 0.0, 0.75, 0.1685], ["Si", 0.25, 0.5, 0.1685], ["Si", 0.5, 0.25, 0.1685], ["Si", 0.75, 0.0, 0.1685], ["Si", 0.5, 0.75, 0.1685], ["Si", 0.75, 0.5, 0.1685], ["Si", 0.125, 0.125, 0.1264], ["Si", 0.375, 0.375, 0.1264], ["Si", 0.125, 0.625, 0.1264], ["Si", 0.375, 0.875, 0.1264], ["Si", 0.625, 0.125, 0.1264], ["Si", 0.875, 0.375, 0.1264], ["Si", 0.625, 0.625, 0.1264], ["Si", 0.875, 0.875, 0.1264], ["Si", 0.9974, 0.009, 0.084], ["Si", 0.2539, 0.2456, 0.0837], ["Si", 0.0045, 0.5005, 0.0854], ["Si", 0.2481, 0.7497, 0.0838], ["Si", 0.5026, 0.9998, 0.0827], ["Si", 0.7516, 0.2507, 0.0814], ["Si", 0.5012, 0.5024, 0.0821], ["Si", 0.7486, 0.7483, 0.0843], ["Si", 0.1318, 0.3776, 0.0439], ["Si", 0.3827, 0.1279, 0.0389], ["Si", 0.1308, 0.8897, 0.0447], ["Si", 0.3699, 0.6254, 0.0396], ["Si", 0.6358, 0.3862, 0.0384], ["Si", 0.8803, 0.1296, 0.0365], ["Si", 0.6265, 0.8703, 0.0402], ["Si", 0.8844, 0.6304, 0.0444], ["Si", 0.9935, 0.2871, 0.9977], ["Si", 0.2691, 0.9861, 0.9976], ["Si", 0.9898, 0.7807, 0.0061], ["Si", 0.275, 0.47, 0.9977], ["Si", 0.4961, 0.2725, 0.9979], ["Si", 0.774, 0.9718, 0.9986], ["Si", 0.4723, 0.7714, 0.9988], ["Si", 0.7883, 0.4977, 0.9976], ["Al", 0.5726, 0.0759, 0.632], ["O", 0.5481, 0.2254, 0.9519], ["O", 0.6397, 0.6329, 0.7228], ["Al", 0.2773, 0.6619, 0.7821], ["Al", 0.4231, 0.716, 0.9082], ["O", 0.2776, 0.288, 0.4646], ["Al", 0.1985, 0.5248, 0.6572], ["Al", 0.9266, 0.3914, 0.6726], ["O", 0.2465, 0.4838, 0.61], ["Al", 0.6336, 0.1185, 0.4947], ["O", 0.4474, 0.1519, 0.6062], ["Al", 0.8109, 0.0008, 0.5649], ["O", 0.3117, 0.0783, 0.7486], ["O", 0.1886, 0.6861, 0.6656], ["Al", 0.3823, 0.3437, 0.7026], ["Al", 0.1482, 0.2212, 0.6722], ["O", 0.8661, 0.8501, 0.5464], ["O", 0.6545, 0.7458, 0.8022], ["Al", 0.6464, 0.3647, 0.6558], ["O", 0.1908, 0.1882, 0.8043], ["O", 0.1205, 0.1235, 0.4373], ["O", 0.7473, 0.2688, 0.8156], ["O", 0.071, 0.8381, 0.8779], ["Al", 0.2505, 0.5397, 0.8558], ["O", 0.9088, 0.6522, 0.7296], ["Al", 0.3639, 0.168, 0.7937], ["O", 0.3103, 0.8266, 0.7985], ["O", 0.2121, 0.0288, 0.9538], ["Al", 0.9779, 0.4463, 0.5236], ["Al", 0.0538, 0.2089, 0.8332], ["Al", 0.7325, 0.3274, 0.8687], ["O", 0.7089, 0.0108, 0.9552], ["O", 0.8673, 0.3658, 0.4344], ["O", 0.8813, 0.3833, 0.9865], ["Al", 0.7797, 0.1143, 0.8351], ["Al", 0.1629, 0.1447, 0.7537], ["O", 0.9729, 0.35, 0.8199], ["O", 0.7672, 0.4705, 0.6725], ["Al", 0.3685, 0.8425, 0.6657], ["O", 0.8841, 0.0649, 0.673], ["O", 0.9074, 0.1215, 0.5862], ["O", 0.3751, 0.8823, 0.9873], ["Al", 0.9837, 0.4809, 0.8578], ["Al", 0.9661, 0.2763, 0.587], ["Al", 0.1302, 0.7982, 0.6311], ["Al", 0.6074, 0.7826, 0.7007], ["O", 0.7527, 0.1737, 0.887], ["O", 0.1917, 0.6753, 0.834], ["O", 0.6537, 0.1979, 0.6581], ["O", 0.7442, 0.5022, 0.7756], ["O", 0.6247, 0.6192, 0.4349], ["O", 0.835, 0.318, 0.6245], ["O", 0.7329, 0.8396, 0.6768], ["Al", 0.8596, 0.9207, 0.6928], ["O", 0.0404, 0.5149, 0.6751], ["O", 0.5488, 0.8844, 0.7424], ["O", 0.4126, 0.2747, 0.834], ["O", 0.9832, 0.6225, 0.8962], ["Al", 0.1741, 0.3475, 0.923], ["Al", 0.1055, 0.7254, 0.9184], ["O", 0.3896, 0.3746, 0.9881], ["Al", 0.2326, 0.4216, 0.5628], ["Al", 0.4585, 0.5761, 0.7032], ["Al", 0.6574, 0.7696, 0.8572], ["O", 0.5245, 0.4206, 0.6889], ["O", 0.8604, 0.363, 0.5478], ["O", 0.4317, 0.6233, 0.756], ["Al", 0.9484, 0.9671, 0.781], ["O", 0.031, 0.4831, 0.4706], ["Al", 0.385, 0.9294, 0.7615], ["O", 0.5386, 0.494, 0.814], ["O", 0.6409, 0.6216, 0.8814], ["O", 0.46, 0.984, 0.6594], ["O", 0.6087, 0.3836, 0.6006], ["Al", 0.3541, 0.3958, 0.4933], ["Al", 0.3365, 0.0885, 0.6438], ["Al", 0.8442, 0.3701, 0.7828], ["O", 0.3958, 0.5649, 0.8822], ["O", 0.2874, 0.4969, 0.8045], ["O", 0.8817, 0.8711, 0.9869], ["O", 0.0717, 0.2713, 0.9556], ["O", 0.8866, 0.3826, 0.7295], ["O", 0.9627, 0.9571, 0.4648], ["Al", 0.4497, 0.9787, 0.858], ["O", 0.0717, 0.7265, 0.9689], ["Al", 0.6775, 0.8962, 0.7776], ["Al", 0.54, 0.5085, 0.868], ["O", 0.5269, 0.0246, 0.4694], ["O", 0.8062, 0.5861, 0.5804], ["Al", 0.7878, 0.5369, 0.7228], ["O", 0.315, 0.2423, 0.6669], ["Al", 0.7608, 0.4359, 0.5839], ["O", 0.1863, 0.7113, 0.4608], ["O", 0.7742, 0.7795, 0.4661], ["O", 0.5795, 0.3617, 0.8854], ["Al", 0.452, 0.2489, 0.889], ["Al", 0.5016, 0.2751, 0.5714], ["Al", 0.6043, 0.6029, 0.778], ["O", 0.7003, 0.2074, 0.4571], ["O", 0.008, 0.755, 0.6049], ["O", 0.8185, 0.9344, 0.7491], ["O", 0.7054, 0.0263, 0.6066], ["O", 0.8292, 0.4528, 0.8788], ["O", 0.2446, 0.507, 0.515], ["O", 0.1352, 0.6676, 0.7504], ["O", 0.0723, 0.0089, 0.7479], ["O", 0.4731, 0.7207, 0.6745], ["O", 0.2658, 0.8825, 0.6261], ["Al", 0.9919, 0.6773, 0.7765], ["Al", 0.1317, 0.6025, 0.493], ["O", 0.5074, 0.829, 0.8732], ["O", 0.0451, 0.2937, 0.6399], ["Al", 0.8007, 0.6055, 0.9047], ["O", 0.5177, 0.0958, 0.8881], ["O", 0.2888, 0.9813, 0.8702], ["O", 0.2172, 0.4831, 0.9511], ["O", 0.2945, 0.8708, 0.7142], ["O", 0.9709, 0.8213, 0.8025], ["O", 0.3119, 0.4913, 0.6958], ["Al", 0.2243, 0.8299, 0.8538], ["O", 0.5024, 0.7109, 0.9538], ["O", 0.084, 0.3531, 0.5549], ["O", 0.8086, 0.7638, 0.8769], ["O", 0.7623, 0.5715, 0.9551], ["O", 0.1381, 0.4376, 0.876], ["Al", 0.0529, 0.6663, 0.6999], ["O", 0.9535, 0.6001, 0.8211], ["O", 0.9346, 0.0943, 0.8156], ["O", 0.4502, 0.0287, 0.8058], ["O", 0.703, 0.9772, 0.8239], ["O", 0.1814, 0.0611, 0.6669], ["O", 0.0269, 0.8419, 0.6867], ["O", 0.2659, 0.7508, 0.9047], ["O", 0.0125, 0.6094, 0.5323], ["O", 0.3716, 0.3439, 0.5472], ["O", 0.3028, 0.2427, 0.9106], ["Al", 0.8414, 0.8971, 0.4925], ["Al", 0.1491, 0.9423, 0.7044], ["Al", 0.6416, 0.1184, 0.9253], ["Al", 0.2143, 0.0946, 0.9052], ["Al", 0.4134, 0.4022, 0.7983], ["O", 0.5905, 0.2054, 0.5362], ["O", 0.3671, 0.868, 0.4383], ["O", 0.1206, 0.2612, 0.7222], ["O", 0.4032, 0.3017, 0.7558], ["Al", 0.9125, 0.6998, 0.567], ["O", 0.4704, 0.4627, 0.4664], ["Al", 0.9552, 0.7466, 0.8538], ["O", 0.7542, 0.0215, 0.5142], ["O", 0.0909, 0.171, 0.8826], ["Al", 0.8068, 0.1422, 0.6343]]}, "structure_after_r2scan_melt": {"lattice_angstrom": [[10.88, 0.0, 0.0], [0.0, 10.88, 0.0], [0.0, 0.0, 32.276]], "sites_fractional": [["Si", 0.0041, 0.0122, 0.4259], ["Si", 0.2211, 0.2132, 0.4259], ["Si", 0.9792, 0.4771, 0.4247], ["Si", 0.2708, 0.78, 0.4274], ["Si", 0.4809, 0.984, 0.426], ["Si", 0.7611, 0.2834, 0.4295], ["Si", 0.5176, 0.5146, 0.4212], ["Si", 0.7192, 0.7241, 0.4195], ["Si", 0.1216, 0.368, 0.3838], ["Si", 0.3691, 0.1175, 0.3825], ["Si", 0.122, 0.8792, 0.3832], ["Si", 0.371, 0.6273, 0.3831], ["Si", 0.6254, 0.3762, 0.3805], ["Si", 0.8655, 0.1266, 0.386], ["Si", 0.6172, 0.8757, 0.3811], ["Si", 0.873, 0.6237, 0.382], ["Si", 0.9928, 0.2475, 0.3396], ["Si", 0.2469, 0.9985, 0.3383], ["Si", 0.0018, 0.751, 0.3392], ["Si", 0.2477, 0.4973, 0.3407], ["Si", 0.4958, 0.2477, 0.3394], ["Si", 0.7481, 0.0035, 0.3389], ["Si", 0.4966, 0.747, 0.3377], ["Si", 0.7496, 0.5005, 0.3378], ["Si", 0.125, 0.125, 0.2949], ["Si", 0.375, 0.375, 0.2949], ["Si", 0.125, 0.625, 0.2949], ["Si", 0.375, 0.875, 0.2949], ["Si", 0.625, 0.125, 0.2949], ["Si", 0.875, 0.375, 0.2949], ["Si", 0.625, 0.625, 0.2949], ["Si", 0.875, 0.875, 0.2949], ["Si", 0.0, 0.0, 0.2528], ["Si", 0.25, 0.25, 0.2528], ["Si", 0.0, 0.5, 0.2528], ["Si", 0.25, 0.75, 0.2528], ["Si", 0.5, 0.0, 0.2528], ["Si", 0.75, 0.25, 0.2528], ["Si", 0.5, 0.5, 0.2528], ["Si", 0.75, 0.75, 0.2528], ["Si", 0.125, 0.375, 0.2107], ["Si", 0.375, 0.125, 0.2107], ["Si", 0.125, 0.875, 0.2107], ["Si", 0.375, 0.625, 0.2107], ["Si", 0.625, 0.375, 0.2107], ["Si", 0.875, 0.125, 0.2107], ["Si", 0.625, 0.875, 0.2107], ["Si", 0.875, 0.625, 0.2107], ["Si", 0.0, 0.25, 0.1685], ["Si", 0.25, 0.0, 0.1685], ["Si", 0.0, 0.75, 0.1685], ["Si", 0.25, 0.5, 0.1685], ["Si", 0.5, 0.25, 0.1685], ["Si", 0.75, 0.0, 0.1685], ["Si", 0.5, 0.75, 0.1685], ["Si", 0.75, 0.5, 0.1685], ["Si", 0.125, 0.125, 0.1264], ["Si", 0.375, 0.375, 0.1264], ["Si", 0.125, 0.625, 0.1264], ["Si", 0.375, 0.875, 0.1264], ["Si", 0.625, 0.125, 0.1264], ["Si", 0.875, 0.375, 0.1264], ["Si", 0.625, 0.625, 0.1264], ["Si", 0.875, 0.875, 0.1264], ["Si", 0.0098, 0.99, 0.0857], ["Si", 0.2513, 0.2483, 0.0824], ["Si", 0.0028, 0.5015, 0.084], ["Si", 0.2576, 0.7447, 0.0835], ["Si", 0.5026, 0.0018, 0.0823], ["Si", 0.7559, 0.2445, 0.0805], ["Si", 0.509, 0.4964, 0.0818], ["Si", 0.7513, 0.7436, 0.0832], ["Si", 0.147, 0.3946, 0.0419], ["Si", 0.3773, 0.127, 0.0373], ["Si", 0.1343, 0.8725, 0.0402], ["Si", 0.401, 0.6329, 0.0409], ["Si", 0.6339, 0.3726, 0.0329], ["Si", 0.8849, 0.1058, 0.0422], ["Si", 0.6281, 0.8768, 0.0401], ["Si", 0.8807, 0.623, 0.0394], ["Si", 0.0225, 0.2961, 0.9945], ["Si", 0.2724, 0.9773, 0.9955], ["Si", 0.999, 0.762, 0.9989], ["Si", 0.2891, 0.506, 0.9985], ["Si", 0.4735, 0.275, 0.9918], ["Si", 0.7849, 0.9664, 0.0008], ["Si", 0.4904, 0.7769, 0.9927], ["Si", 0.7909, 0.474, 0.993], ["Al", 0.8148, 0.8964, 0.4993], ["O", 0.4916, 0.2356, 0.9389], ["O", 0.6507, 0.7758, 0.7159], ["Al", 0.4217, 0.3766, 0.9112], ["Al", 0.3281, 0.5704, 0.8745], ["O", 0.2821, 0.2582, 0.4695], ["Al", 0.3069, 0.6305, 0.716], ["Al", 0.0979, 0.5103, 0.7374], ["O", 0.7492, 0.0446, 0.5163], ["Al", 0.6155, 0.132, 0.5061], ["O", 0.53, 0.6273, 0.5272], ["Al", 0.9285, 0.5643, 0.5478], ["O", 0.7678, 0.717, 0.7903], ["O", 0.3723, 0.088, 0.7069], ["Al", 0.8712, 0.2756, 0.592], ["Al", 0.2937, 0.1888, 0.7453], ["O", 0.0582, 0.018, 0.6071], ["O", 0.5455, 0.8224, 0.7993], ["Al", 0.4664, 0.5729, 0.6303], ["O", 0.858, 0.2323, 0.7442], ["O", 0.1099, 0.1157, 0.4376], ["O", 0.3674, 0.5577, 0.8208], ["O", 0.7172, 0.9923, 0.7783], ["Al", 0.9357, 0.3779, 0.8207], ["O", 0.708, 0.7956, 0.5388], ["Al", 0.8783, 0.5263, 0.901], ["O", 0.4652, 0.5282, 0.9028], ["O", 0.2112, 0.037, 0.9541], ["Al", 0.5526, 0.6344, 0.7049], ["Al", 0.4623, 0.8834, 0.8416], ["Al", 0.699, 0.0536, 0.8341], ["O", 0.9893, 0.1563, 0.0082], ["O", 0.8674, 0.3843, 0.443], ["O", 0.0824, 0.278, 0.9467], ["Al", 0.9682, 0.9177, 0.8741], ["Al", 0.5126, 0.1247, 0.6778], ["O", 0.9375, 0.6079, 0.849], ["O", 0.1341, 0.6505, 0.7134], ["Al", 0.8051, 0.8089, 0.58], ["O", 0.9758, 0.1788, 0.5467], ["O", 0.7117, 0.3004, 0.5634], ["O", 0.3774, 0.875, 0.9812], ["Al", 0.076, 0.0371, 0.7094], ["Al", 0.0981, 0.1676, 0.5832], ["Al", 0.1748, 0.6254, 0.5949], ["Al", 0.7314, 0.1485, 0.7542], ["O", 0.8109, 0.9635, 0.8636], ["O", 0.8931, 0.3623, 0.9908], ["O", 0.5397, 0.9633, 0.6699], ["O", 0.9309, 0.0422, 0.6887], ["O", 0.6204, 0.6188, 0.4391], ["O", 0.0629, 0.5505, 0.6302], ["O", 0.5355, 0.4007, 0.7816], ["Al", 0.8138, 0.0616, 0.9112], ["O", 0.8336, 0.1097, 0.6049], ["O", 0.4005, 0.5634, 0.6789], ["O", 0.5238, 0.3114, 0.8662], ["O", 0.7147, 0.1614, 0.8847], ["Al", 0.1724, 0.1965, 0.823], ["Al", 0.1078, 0.6633, 0.939], ["O", 0.3782, 0.3935, 0.974], ["Al", 0.16, 0.5945, 0.4952], ["Al", 0.6429, 0.8358, 0.6639], ["Al", 0.783, 0.6117, 0.8282], ["O", 0.4548, 0.3783, 0.5431], ["O", 0.8925, 0.6746, 0.5872], ["O", 0.4502, 0.6519, 0.7477], ["Al", 0.0075, 0.2867, 0.7467], ["O", 0.0402, 0.5288, 0.4673], ["Al", 0.1818, 0.9137, 0.794], ["O", 0.6219, 0.478, 0.7021], ["O", 0.2318, 0.0672, 0.7959], ["O", 0.7542, 0.7755, 0.4671], ["O", 0.5665, 0.6963, 0.6488], ["Al", 0.3686, 0.3677, 0.4931], ["Al", 0.3955, 0.1125, 0.5905], ["Al", 0.185, 0.9289, 0.6175], ["O", 0.266, 0.4169, 0.8923], ["O", 0.7716, 0.4379, 0.8226], ["O", 0.8863, 0.8614, 0.9866], ["O", 0.0284, 0.5279, 0.9259], ["O", 0.0417, 0.396, 0.7026], ["O", 0.9326, 0.9514, 0.4648], ["Al", 0.3621, 0.4208, 0.7801], ["O", 0.0026, 0.7863, 0.903], ["Al", 0.558, 0.1699, 0.8913], ["Al", 0.1024, 0.3889, 0.9045], ["O", 0.5455, 0.0579, 0.4645], ["O", 0.0022, 0.8032, 0.6616], ["Al", 0.4245, 0.7, 0.7993], ["O", 0.4891, 0.2022, 0.6282], ["Al", 0.7766, 0.3854, 0.5203], ["O", 0.214, 0.722, 0.4694], ["O", 0.0902, 0.6033, 0.546], ["O", 0.7135, 0.6209, 0.8774], ["Al", 0.5493, 0.3534, 0.7283], ["Al", 0.5558, 0.3047, 0.5814], ["Al", 0.6305, 0.3447, 0.8226], ["O", 0.7053, 0.2718, 0.4803], ["O", 0.1896, 0.7768, 0.6054], ["O", 0.774, 0.8755, 0.6303], ["O", 0.5786, 0.4532, 0.6173], ["O", 0.7415, 0.0305, 0.9573], ["O", 0.5148, 0.1513, 0.5513], ["O", 0.6127, 0.1983, 0.7163], ["O", 0.1316, 0.1804, 0.7294], ["O", 0.8184, 0.5947, 0.6629], ["O", 0.3911, 0.3178, 0.7286], ["Al", 0.6809, 0.828, 0.7678], ["Al", 0.6684, 0.6705, 0.5063], ["O", 0.7765, 0.5119, 0.9443], ["O", 0.109, 0.9045, 0.7441], ["Al", 0.7171, 0.4738, 0.6534], ["O", 0.0234, 0.2416, 0.8058], ["O", 0.3206, 0.8331, 0.8104], ["O", 0.238, 0.5895, 0.9612], ["O", 0.467, 0.7434, 0.8695], ["O", 0.254, 0.5089, 0.7518], ["O", 0.3452, 0.9793, 0.6205], ["Al", 0.0589, 0.7112, 0.8581], ["O", 0.1924, 0.659, 0.8818], ["O", 0.2528, 0.1603, 0.5742], ["O", 0.2792, 0.2879, 0.7956], ["O", 0.5554, 0.7211, 0.9518], ["O", 0.536, 0.0255, 0.8582], ["Al", 0.9976, 0.4022, 0.6498], ["O", 0.0668, 0.8634, 0.8321], ["O", 0.9804, 0.0506, 0.9079], ["O", 0.0011, 0.4498, 0.776], ["O", 0.6762, 0.1973, 0.8057], ["O", 0.3421, 0.5766, 0.5925], ["O", 0.1818, 0.9636, 0.6739], ["O", 0.3096, 0.7952, 0.6973], ["O", 0.287, 0.5031, 0.5092], ["O", 0.7844, 0.5531, 0.5149], ["O", 0.9604, 0.3841, 0.8746], ["Al", 0.8731, 0.0616, 0.5535], ["Al", 0.9421, 0.6671, 0.6411], ["Al", 0.5686, 0.6565, 0.9028], ["Al", 0.1192, 0.1265, 0.923], ["Al", 0.1311, 0.8065, 0.6971], ["O", 0.9093, 0.4049, 0.5538], ["O", 0.3807, 0.8784, 0.441], ["O", 0.0331, 0.2809, 0.6165], ["O", 0.8335, 0.3669, 0.6397], ["Al", 0.4125, 0.5405, 0.543], ["O", 0.4725, 0.4287, 0.4586], ["Al", 0.9106, 0.9951, 0.6383], ["O", 0.9032, 0.9045, 0.5505], ["O", 0.1729, 0.1878, 0.8772], ["Al", 0.3578, 0.9421, 0.6772]]}, "structure_after_r2scan": {"lattice_angstrom": [[10.88, 0.0, 0.0], [0.0, 10.88, 0.0], [0.0, 0.0, 32.276]], "sites_fractional": [["Si", 0.0005, 0.0128, 0.4269], ["Si", 0.2145, 0.214, 0.427], ["Si", 0.9741, 0.4785, 0.4249], ["Si", 0.2693, 0.7797, 0.4264], ["Si", 0.4746, 0.9879, 0.4246], ["Si", 0.7571, 0.2841, 0.4298], ["Si", 0.5152, 0.5142, 0.4209], ["Si", 0.7153, 0.7247, 0.4194], ["Si", 0.1178, 0.3678, 0.3841], ["Si", 0.3642, 0.1233, 0.3819], ["Si", 0.1195, 0.8778, 0.3836], ["Si", 0.3694, 0.6298, 0.3831], ["Si", 0.6246, 0.3773, 0.3799], ["Si", 0.8635, 0.129, 0.3862], ["Si", 0.6142, 0.8766, 0.3809], ["Si", 0.8712, 0.6224, 0.3817], ["Si", 0.9934, 0.2472, 0.3394], ["Si", 0.2454, 0.9971, 0.338], ["Si", 0.9997, 0.7498, 0.3393], ["Si", 0.2463, 0.4974, 0.3404], ["Si", 0.496, 0.2473, 0.3391], ["Si", 0.7475, 0.0008, 0.3398], ["Si", 0.4955, 0.7476, 0.3376], ["Si", 0.7508, 0.4989, 0.3369], ["Si", 0.125, 0.125, 0.2949], ["Si", 0.375, 0.375, 0.2949], ["Si", 0.125, 0.625, 0.2949], ["Si", 0.375, 0.875, 0.2949], ["Si", 0.625, 0.125, 0.2949], ["Si", 0.875, 0.375, 0.2949], ["Si", 0.625, 0.625, 0.2949], ["Si", 0.875, 0.875, 0.2949], ["Si", 0.0, 0.0, 0.2528], ["Si", 0.25, 0.25, 0.2528], ["Si", 0.0, 0.5, 0.2528], ["Si", 0.25, 0.75, 0.2528], ["Si", 0.5, 0.0, 0.2528], ["Si", 0.75, 0.25, 0.2528], ["Si", 0.5, 0.5, 0.2528], ["Si", 0.75, 0.75, 0.2528], ["Si", 0.125, 0.375, 0.2107], ["Si", 0.375, 0.125, 0.2107], ["Si", 0.125, 0.875, 0.2107], ["Si", 0.375, 0.625, 0.2107], ["Si", 0.625, 0.375, 0.2107], ["Si", 0.875, 0.125, 0.2107], ["Si", 0.625, 0.875, 0.2107], ["Si", 0.875, 0.625, 0.2107], ["Si", 0.0, 0.25, 0.1685], ["Si", 0.25, 0.0, 0.1685], ["Si", 0.0, 0.75, 0.1685], ["Si", 0.25, 0.5, 0.1685], ["Si", 0.5, 0.25, 0.1685], ["Si", 0.75, 0.0, 0.1685], ["Si", 0.5, 0.75, 0.1685], ["Si", 0.75, 0.5, 0.1685], ["Si", 0.125, 0.125, 0.1264], ["Si", 0.375, 0.375, 0.1264], ["Si", 0.125, 0.625, 0.1264], ["Si", 0.375, 0.875, 0.1264], ["Si", 0.625, 0.125, 0.1264], ["Si", 0.875, 0.375, 0.1264], ["Si", 0.625, 0.625, 0.1264], ["Si", 0.875, 0.875, 0.1264], ["Si", 0.0079, 0.9922, 0.086], ["Si", 0.2508, 0.2513, 0.082], ["Si", 0.0009, 0.5033, 0.0833], ["Si", 0.2539, 0.7468, 0.0831], ["Si", 0.501, 0.0048, 0.0813], ["Si", 0.7516, 0.2475, 0.0797], ["Si", 0.5092, 0.4964, 0.0815], ["Si", 0.7481, 0.747, 0.082], ["Si", 0.1416, 0.3949, 0.0408], ["Si", 0.3701, 0.1271, 0.0358], ["Si", 0.1294, 0.8719, 0.0405], ["Si", 0.3942, 0.634, 0.0413], ["Si", 0.6288, 0.3744, 0.0315], ["Si", 0.8815, 0.1047, 0.0428], ["Si", 0.6251, 0.8764, 0.0389], ["Si", 0.8778, 0.6241, 0.0385], ["Si", 0.018, 0.2932, 0.9944], ["Si", 0.2644, 0.9782, 0.9945], ["Si", 0.9936, 0.762, 0.9975], ["Si", 0.2841, 0.5079, 0.9985], ["Si", 0.4652, 0.2756, 0.9906], ["Si", 0.7821, 0.9659, 0.9994], ["Si", 0.4839, 0.78, 0.9947], ["Si", 0.7896, 0.4763, 0.9912], ["Al", 0.8075, 0.8986, 0.4996], ["O", 0.4778, 0.2352, 0.9376], ["O", 0.6329, 0.7788, 0.7165], ["Al", 0.412, 0.3805, 0.9099], ["Al", 0.3203, 0.5826, 0.8748], ["O", 0.2762, 0.26, 0.4699], ["Al", 0.2934, 0.6336, 0.7146], ["Al", 0.0806, 0.5169, 0.7376], ["O", 0.7394, 0.0461, 0.5162], ["Al", 0.6064, 0.1315, 0.5056], ["O", 0.52, 0.6318, 0.5255], ["Al", 0.9183, 0.5665, 0.5477], ["O", 0.7586, 0.7075, 0.7896], ["O", 0.3618, 0.0953, 0.7053], ["Al", 0.8644, 0.2822, 0.5915], ["Al", 0.2836, 0.2117, 0.7368], ["O", 0.0445, 0.024, 0.6076], ["O", 0.5302, 0.8133, 0.8019], ["Al", 0.4558, 0.576, 0.6284], ["O", 0.8433, 0.2308, 0.745], ["O", 0.1089, 0.1126, 0.4405], ["O", 0.3587, 0.5561, 0.8205], ["O", 0.7006, 0.9871, 0.7779], ["Al", 0.9215, 0.3868, 0.8212], ["O", 0.7007, 0.7981, 0.5372], ["Al", 0.8904, 0.5034, 0.903], ["O", 0.454, 0.5343, 0.9047], ["O", 0.2049, 0.0333, 0.9515], ["Al", 0.5402, 0.6374, 0.7035], ["Al", 0.4377, 0.8809, 0.8418], ["Al", 0.6811, 0.0479, 0.833], ["O", 0.9877, 0.1539, 0.0085], ["O", 0.8655, 0.3839, 0.4432], ["O", 0.0791, 0.2692, 0.9476], ["Al", 0.9519, 0.9075, 0.8732], ["Al", 0.5049, 0.1296, 0.677], ["O", 0.914, 0.5929, 0.8534], ["O", 0.1211, 0.6557, 0.7134], ["Al", 0.7951, 0.8123, 0.5794], ["O", 0.9611, 0.1847, 0.5486], ["O", 0.7031, 0.3019, 0.5627], ["O", 0.3735, 0.8789, 0.9815], ["Al", 0.0648, 0.039, 0.7108], ["Al", 0.0874, 0.1719, 0.5839], ["Al", 0.1649, 0.6277, 0.5935], ["Al", 0.7157, 0.1454, 0.7545], ["O", 0.7985, 0.9587, 0.8622], ["O", 0.8866, 0.3598, 0.9892], ["O", 0.5254, 0.9654, 0.6709], ["O", 0.9222, 0.0446, 0.6888], ["O", 0.6173, 0.6187, 0.4407], ["O", 0.0521, 0.5528, 0.6296], ["O", 0.5223, 0.3987, 0.7815], ["Al", 0.8036, 0.0596, 0.9087], ["O", 0.8189, 0.1139, 0.606], ["O", 0.389, 0.5671, 0.6769], ["O", 0.5076, 0.3097, 0.8654], ["O", 0.6982, 0.1535, 0.8831], ["Al", 0.1571, 0.1985, 0.8229], ["Al", 0.1035, 0.6578, 0.9384], ["O", 0.3712, 0.3931, 0.9742], ["Al", 0.1542, 0.5964, 0.4941], ["Al", 0.6313, 0.8387, 0.6637], ["Al", 0.7601, 0.6084, 0.8304], ["O", 0.4474, 0.3823, 0.5437], ["O", 0.8774, 0.6755, 0.5873], ["O", 0.435, 0.6471, 0.7468], ["Al", 0.9902, 0.2878, 0.7473], ["O", 0.033, 0.5335, 0.4669], ["Al", 0.1578, 0.9038, 0.7963], ["O", 0.6136, 0.482, 0.7009], ["O", 0.1896, 0.0485, 0.8126], ["O", 0.7493, 0.7762, 0.4664], ["O", 0.5561, 0.6982, 0.6481], ["Al", 0.3648, 0.369, 0.4931], ["Al", 0.3857, 0.1142, 0.5891], ["Al", 0.1727, 0.9311, 0.6177], ["O", 0.2612, 0.4214, 0.8907], ["O", 0.755, 0.4332, 0.8241], ["O", 0.8844, 0.8641, 0.9844], ["O", 0.0356, 0.5121, 0.9265], ["O", 0.0279, 0.3983, 0.7032], ["O", 0.9264, 0.9516, 0.4652], ["Al", 0.3501, 0.425, 0.7804], ["O", 0.9847, 0.7771, 0.9033], ["Al", 0.5404, 0.1664, 0.8902], ["Al", 0.1058, 0.3696, 0.9021], ["O", 0.5366, 0.0599, 0.4635], ["O", 0.9912, 0.8059, 0.662], ["Al", 0.4084, 0.6985, 0.7971], ["O", 0.4837, 0.2027, 0.6268], ["Al", 0.7692, 0.3854, 0.5197], ["O", 0.2113, 0.7232, 0.4684], ["O", 0.0817, 0.6069, 0.5446], ["O", 0.6698, 0.6404, 0.8721], ["Al", 0.5405, 0.3582, 0.7276], ["Al", 0.5478, 0.3064, 0.5817], ["Al", 0.6148, 0.3426, 0.8227], ["O", 0.7008, 0.272, 0.4805], ["O", 0.1773, 0.7792, 0.6053], ["O", 0.7623, 0.8778, 0.6301], ["O", 0.5707, 0.4572, 0.6172], ["O", 0.7411, 0.0345, 0.9564], ["O", 0.5067, 0.1505, 0.5505], ["O", 0.6015, 0.2039, 0.7157], ["O", 0.1211, 0.1819, 0.7299], ["O", 0.8068, 0.6014, 0.6639], ["O", 0.3824, 0.3336, 0.7242], ["Al", 0.6665, 0.8215, 0.7698], ["Al", 0.6598, 0.6712, 0.5049], ["O", 0.7776, 0.5102, 0.9417], ["O", 0.0967, 0.9075, 0.7445], ["Al", 0.7081, 0.4807, 0.6527], ["O", 0.0133, 0.2548, 0.8041], ["O", 0.3015, 0.8254, 0.8078], ["O", 0.2375, 0.5956, 0.9616], ["O", 0.4263, 0.7472, 0.8732], ["O", 0.2384, 0.5089, 0.751], ["O", 0.3333, 0.9829, 0.62], ["Al", 0.0382, 0.6991, 0.8591], ["O", 0.1771, 0.6575, 0.8818], ["O", 0.2426, 0.1681, 0.5751], ["O", 0.2722, 0.278, 0.7909], ["O", 0.5497, 0.7299, 0.9532], ["O", 0.5171, 0.0224, 0.8573], ["Al", 0.9886, 0.4071, 0.6499], ["O", 0.0396, 0.8404, 0.83], ["O", 0.9703, 0.0449, 0.9049], ["O", 0.9837, 0.4609, 0.7764], ["O", 0.6609, 0.1939, 0.8051], ["O", 0.3323, 0.5795, 0.5908], ["O", 0.1692, 0.9662, 0.6739], ["O", 0.2971, 0.7979, 0.6973], ["O", 0.2818, 0.5051, 0.5077], ["O", 0.7747, 0.5528, 0.5144], ["O", 0.9531, 0.3708, 0.8752], ["Al", 0.8566, 0.0673, 0.5542], ["Al", 0.9316, 0.6703, 0.6411], ["Al", 0.5463, 0.6684, 0.9034], ["Al", 0.1071, 0.1227, 0.9219], ["Al", 0.1206, 0.8114, 0.697], ["O", 0.901, 0.4086, 0.5536], ["O", 0.3751, 0.882, 0.4399], ["O", 0.0267, 0.2857, 0.6171], ["O", 0.8255, 0.3753, 0.6379], ["Al", 0.4043, 0.543, 0.5421], ["O", 0.471, 0.4286, 0.4586], ["Al", 0.8974, 0.0004, 0.6385], ["O", 0.8939, 0.9105, 0.5507], ["O", 0.1521, 0.2132, 0.8781], ["Al", 0.3451, 0.9465, 0.6768]]}, "definitions": "The barrier for holes is the channel's valence edge less the insulator's, and that for electrons is the insulator's conduction edge less the channel's. By our own rule, the glass's valence edge passes over one filled level for every 20 anions, which in oxides usually puts it 0.2 to 0.7 eV under the highest, and with nitrogen can put it further. Its conduction edge passes over up to as many empty levels that are spread over fewer than ten atoms.", "notes_on_the_results": {"why_null": "The main method's barriers for holes are left null, as their mean misses the measurements on this pair by over 1 eV. So are any other method's that miss by as much, and any estimate that is made from them."}, "run_times": ["r²SCAN and HSE06 on the channel's crystal in our DFT code (8 atoms): 26 s on 16 vCPUs (Intel Xeon).", "melt, quench and vibrations of the glass with PET-MAD, 6 runs (125 atoms): 1,840 to 2,189 s each on 4 vCPUs (Intel Xeon).", "r²SCAN relaxation of the glass in our DFT code, 6 runs (125 atoms): 111 to 282 s each on 16 vCPUs (AMD EPYC, Intel Xeon).", "levels of the glass in our DFT code, once with HSE06 and twice with dielectric-dependent PBE0, 6 runs (125 atoms): 141 to 354 s each on 16 vCPUs (AMD EPYC, Intel Xeon).", "melt and quench of the insulator on the channel with PET-MAD, 10 runs (239 atoms): 743 to 2,150 s each on 16 vCPUs (AMD EPYC, Intel Xeon).", "r²SCAN dynamics of the stack in our DFT code, 390 runs (239 atoms): 314 to 3,130 s each on 16 vCPUs (AMD EPYC, Intel Xeon).", "r²SCAN relaxation of the stack in our DFT code, 20 runs (239 atoms): 70 to 174 s each on 16 vCPUs (AMD EPYC, Intel Xeon)."]}